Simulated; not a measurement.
{"series": "Cu adatoms at steps of Ir", "what_changes": "the step", "about": "These values are gathered from the members' own records, and the series may have further members that aren't given here. A pair of members is compared in the methods that have both. The methods disagree on it if two put it in opposite orders, each by more than any stated margin, and it's otherwise too close to tell if one is within that margin. Signs are counted likewise. A percentage is null where the mean size is within the margin. Agreement between methods doesn't show that they're right.", "quantities": [{"quantity": "barrier for hopping along the step's foot, in eV", "methods_and_checks": ["Plane-wave PAW in the DFT code. Sites and paths were searched on a learned potential that was corrected to each member's first method, and were converged in every semilocal one, while any hybrid's values are single points. The steps lie only four to six rows apart, and wider terraces weren't tried. That, the slab's thinness and its k-mesh can each move a small value by a large part of itself. A barrier for hopping is the highest saddle on the lowest route that was found from the adatom's lowest site to a copy of it, less that site's energy. Against 5 measured barriers along steps, r²SCAN+rVV10's median error is 35% (0.27 eV), and against 10 measured Ehrlich–Schwoebel barriers it is 0.15 eV (120% of their mean size), with 0.68 eV the worst. PBEsol's are 39% and 136%, and RPBE's 30% and 98%. Always guessing the median measured value would err by 18% and 0.05 eV (44%), so both miss our marks. It was noticed afterwards that one measured descent probably counts from a trap at the step's brink. Counted so, r²SCAN+rVV10's median error falls to 0.10 eV (85%), which still misses. Real steps have kinks, at which descent can be easier."], "members": [{"member": "a B step (with a triangular microfacet) of Ir(111)", "note": "Its own record lists a doubt.", "r²SCAN+rVV10": 0.547, "PBEsol": 0.558, "RPBE": 0.45}, {"member": "a close-packed step of Ir(100)", "r²SCAN+rVV10": 0.613, "PBEsol": 0.626, "RPBE": 0.504}, {"member": "an A step (with a square microfacet) of Ir(111)", "r²SCAN+rVV10": 0.666, "PBEsol": 0.678, "RPBE": 0.559}], "agreement": {"margin": 0.02, "all methods": {"on_each_member's_sign": {"agree": 3, "disagree": 0}, "on_each_pair's_order": {"agree": 3, "disagree": 0}}, "PBEsol against r²SCAN+rVV10": {"on_each_member's_sign": {"agree": 3, "disagree": 0}, "on_each_pair's_order": {"agree": 3, "disagree": 0}, "mean_difference": 0.012, "mean_absolute_difference_as_percent_of_the_mean_size": 2.0, "mean_absolute_difference_in_changes_between_members_as_percent_of_their_mean_size": 1.7}, "RPBE against r²SCAN+rVV10": {"on_each_member's_sign": {"agree": 3, "disagree": 0}, "on_each_pair's_order": {"agree": 3, "disagree": 0}, "mean_difference": -0.104, "mean_absolute_difference_as_percent_of_the_mean_size": 17.1, "mean_absolute_difference_in_changes_between_members_as_percent_of_their_mean_size": 10.1}}}, {"quantity": "Ehrlich–Schwoebel barrier, by a hop, in eV", "methods_and_checks": ["Plane-wave PAW in the DFT code. Sites and paths were searched on a learned potential that was corrected to each member's first method, and were converged in every semilocal one, while any hybrid's values are single points. The steps lie only four to six rows apart, and wider terraces weren't tried. That, the slab's thinness and its k-mesh can each move a small value by a large part of itself. An Ehrlich–Schwoebel barrier is the descent's saddle less that of the terrace's hop. Against 5 measured barriers along steps, r²SCAN+rVV10's median error is 35% (0.27 eV), and against 10 measured Ehrlich–Schwoebel barriers it is 0.15 eV (120% of their mean size), with 0.68 eV the worst. PBEsol's are 39% and 136%, and RPBE's 30% and 98%. Always guessing the median measured value would err by 18% and 0.05 eV (44%), so both miss our marks. It was noticed afterwards that one measured descent probably counts from a trap at the step's brink. Counted so, r²SCAN+rVV10's median error falls to 0.10 eV (85%), which still misses. Real steps have kinks, at which descent can be easier."], "members": [{"member": "a B step (with a triangular microfacet) of Ir(111)", "note": "Its own record lists a doubt.", "r²SCAN+rVV10": 0.238, "PBEsol": 0.188, "RPBE": 0.135}, {"member": "a close-packed step of Ir(100)", "r²SCAN+rVV10": 0.245, "PBEsol": 0.2, "RPBE": 0.147}, {"member": "an A step (with a square microfacet) of Ir(111)", "r²SCAN+rVV10": 0.083, "PBEsol": 0.045, "RPBE": -0.018}], "agreement": {"margin": 0.02, "all methods": {"on_each_member's_sign": {"agree": 2, "disagree": 0, "too_close_to_tell": 1}, "on_each_pair's_order": {"agree": 2, "disagree": 0, "too_close_to_tell": 1}}, "PBEsol against r²SCAN+rVV10": {"on_each_member's_sign": {"agree": 3, "disagree": 0}, "on_each_pair's_order": {"agree": 2, "disagree": 0, "too_close_to_tell": 1}, "mean_difference": -0.0443, "mean_absolute_difference_as_percent_of_the_mean_size": 23.5, "mean_absolute_difference_in_changes_between_members_as_percent_of_their_mean_size": 7.4}, "RPBE against r²SCAN+rVV10": {"on_each_member's_sign": {"agree": 2, "disagree": 0, "too_close_to_tell": 1}, "on_each_pair's_order": {"agree": 2, "disagree": 0, "too_close_to_tell": 1}, "mean_difference": -0.101, "mean_absolute_difference_as_percent_of_the_mean_size": 53.4, "mean_absolute_difference_in_changes_between_members_as_percent_of_their_mean_size": 3.1}}}, {"quantity": "energy at the step's foot, from the terrace, in eV", "methods_and_checks": ["Plane-wave PAW in the DFT code. Sites and paths were searched on a learned potential that was corrected to each member's first method, and were converged in every semilocal one, while any hybrid's values are single points. The steps lie only four to six rows apart, and wider terraces weren't tried. That, the slab's thinness and its k-mesh can each move a small value by a large part of itself. It is negative where the step's foot binds the adatom more strongly than the terrace does. It wasn't checked against measurements."], "members": [{"member": "a B step (with a triangular microfacet) of Ir(111)", "note": "Its own record lists a doubt.", "r²SCAN+rVV10": -0.694, "PBEsol": -0.709, "RPBE": -0.499}, {"member": "a close-packed step of Ir(100)", "r²SCAN+rVV10": -0.261, "PBEsol": -0.264, "RPBE": -0.168}, {"member": "an A step (with a square microfacet) of Ir(111)", "r²SCAN+rVV10": -0.995, "PBEsol": -0.991, "RPBE": -0.778}], "agreement": {"margin": 0.02, "all methods": {"on_each_member's_sign": {"agree": 3, "disagree": 0}, "on_each_pair's_order": {"agree": 3, "disagree": 0}}, "PBEsol against r²SCAN+rVV10": {"on_each_member's_sign": {"agree": 3, "disagree": 0}, "on_each_pair's_order": {"agree": 3, "disagree": 0}, "mean_difference": -0.00467, "mean_absolute_difference_as_percent_of_the_mean_size": 1.1, "mean_absolute_difference_in_changes_between_members_as_percent_of_their_mean_size": 2.6}, "RPBE against r²SCAN+rVV10": {"on_each_member's_sign": {"agree": 3, "disagree": 0}, "on_each_pair's_order": {"agree": 3, "disagree": 0}, "mean_difference": 0.168, "mean_absolute_difference_as_percent_of_the_mean_size": 25.9, "mean_absolute_difference_in_changes_between_members_as_percent_of_their_mean_size": 16.9}}}, {"quantity": "adsorption energy at the step's foot, in eV", "methods_and_checks": ["Plane-wave PAW in the DFT code. Sites and paths were searched on a learned potential that was corrected to each member's first method, and were converged in every semilocal one, while any hybrid's values are single points. The steps lie only four to six rows apart, and wider terraces weren't tried. That, the slab's thinness and its k-mesh can each move a small value by a large part of itself. An adsorption energy is from the clean slab and the free atom, and is negative where the atom binds. Against 26 measured adsorption energies of metal atoms, nearly all on metals, r²SCAN+rVV10's median error is 26% (0.53 eV; always guessing the measured median gives 15%), and it binds too strongly in 21. That misses our mark of 10%."], "members": [{"member": "a B step (with a triangular microfacet) of Ir(111)", "note": "Its own record lists a doubt.", "r²SCAN+rVV10": -4.359, "PBEsol": -4.296, "RPBE": -3.264}, {"member": "a close-packed step of Ir(100)", "r²SCAN+rVV10": -4.686, "PBEsol": -4.592, "RPBE": -3.548}, {"member": "an A step (with a square microfacet) of Ir(111)", "r²SCAN+rVV10": -4.67, "PBEsol": -4.574, "RPBE": -3.541}], "agreement": {"margin": 0.02, "all methods": {"on_each_member's_sign": {"agree": 3, "disagree": 0}, "on_each_pair's_order": {"agree": 2, "disagree": 0, "too_close_to_tell": 1}}, "PBEsol against r²SCAN+rVV10": {"on_each_member's_sign": {"agree": 3, "disagree": 0}, "on_each_pair's_order": {"agree": 2, "disagree": 0, "too_close_to_tell": 1}, "mean_difference": 0.0843, "mean_absolute_difference_as_percent_of_the_mean_size": 1.8, "mean_absolute_difference_in_changes_between_members_as_percent_of_their_mean_size": 10.1}, "RPBE against r²SCAN+rVV10": {"on_each_member's_sign": {"agree": 3, "disagree": 0}, "on_each_pair's_order": {"agree": 2, "disagree": 0, "too_close_to_tell": 1}, "mean_difference": 1.12, "mean_absolute_difference_as_percent_of_the_mean_size": 24.5, "mean_absolute_difference_in_changes_between_members_as_percent_of_their_mean_size": 13.1}}}]}